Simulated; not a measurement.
{"formula": "Ba4Sr4Ca5", "space_group": "I4/m", "property": "relaxed structure and formation energy", "method": {"name": "r²SCAN", "program": "dft", "known_error": "On alloys and other crystals with few anions or none in our tests, it missed measured formation enthalpies by 0.05 eV per atom and volumes by 1.5% on average. Its competing phases and elements may have used one too. Put on one zero, their energies agreed within 0.13 meV per atom in nine of ten, but about one magnetic run in fifty ended in another state."}, "notes": ["A learned potential took the relaxation's first steps, and DFT finished it. No distortion of lower symmetry was looked for, except any that an order of spins or orbitals brings, so the crystal may be unstable against one.", "The hull is built from a list of measured and predicted phases of these elements, in the same method. Most of those were relaxed by a learned potential and then loosely by DFT, which in a few left the potential's cell as it was.", "The states at the Fermi level are averaged over about 0.1 eV.", "A label such as Ca1 counts that element's sites, in the structure's order.", "The formation energy is relative to bcc Ba, fcc Sr (ferromagnetic in r²SCAN, unlike the real metal; the moments lower that metal by about 8 meV per Sr atom) and fcc Ca."], "caution": "Some of these results are doubtful; see the notes after them.", "structure": {"cell": {"a": 17.603, "c": 4.545}, "sites": [["Ba", "8h", 0.1479, 0.2329, 0], ["Sr", "8h", 0.0568, 0.633, 0], ["Ca", "2a", 0, 0, 0], ["Ca", "8h", 0.3268, 0.4587, 0]], "relaxed_in": "r²SCAN", "before_relaxation": {"source": "a calculated one from the Alexandria database", "space_group": "I4/m", "cell": {"a": 15.122, "c": 5.977}, "sites": [["Ba", "8h", 0.1483, 0.2262, 0], ["Sr", "8h", 0.0802, 0.6138, 0], ["Ca", "2a", 0, 0, 0], ["Ca", "8h", 0.3161, 0.4619, 0]]}}, "values": {"formation_energy_eV_per_atom": 0.005, "energy_above_hull_meV_per_atom": 17, "cohesive_energy_eV_per_atom": 1.98, "band_gap_eV": 0.0, "states_at_fermi_level_per_eV_per_atom": 0.71, "unenhanced_sommerfeld_coefficient_mJ_per_K2_per_mol_of_atoms": 1.67, "density_g_per_cm3": 2.59, "volume_Å3_per_atom": 54.17, "magnetic_order": "ferromagnetic", "kind_of_order_is_decided_in_this_method": true, "net_moment_μB_per_formula_unit": 0.41, "dimensions_of_bonding": 3, "is_polar": false, "nearest_neighbours_Å": {"Ca–Ca": 3.87, "Ba–Ca": 4.09, "Sr–Ca": 4.11}, "neighbours": {"Ba": "4 Ca (2 at 4.09 and 2 at 4.17 Å), 4 Ba (2 at 4.30 and 2 at 4.55 Å) and 4 Sr (1 at 4.31, 2 at 4.35 and 1 at 4.95 Å) [1 more Ca at 4.86 Å]", "Sr": "2 Ca at 4.11 Å, 6 Sr (4 at 4.26 and 2 at 4.55 Å) and 4 Ba (1 at 4.31, 2 at 4.35 and 1 at 4.95 Å)", "Ca1": "8 Ca at 3.87 Å [cube]", "Ca2": "2 Ca at 3.87 Å, 4 Ba (2 at 4.09 and 2 at 4.17 Å) and 2 Sr at 4.11 Å"}, "lowest_mixture_of_other_formulas": [{"formula": "Sr2Ca", "space_group": "P-3m1", "share_of_atoms": 0.391, "formation_energy_eV_per_atom": -0.01, "structure_is_from": "our own calculations"}, {"formula": "Ba13Sr2", "space_group": "P-1", "share_of_atoms": 0.355, "formation_energy_eV_per_atom": -0.022, "structure_is_from": "Alexandria"}, {"formula": "Ca", "share_of_atoms": 0.254}], "energy_above_that_mixture_meV_per_atom": 17}, "notes_on_the_results": {"notes": ["The crystal's relaxation moved far from the starting structure.", "Another structure of this formula, one from Alexandria in space group I4/m too but with its atoms arranged differently, lies 32 meV per atom above the crystal.", "DFT often gives a metal weak moments that the real one lacks, so this one's may not be real."]}, "run_times": {"relaxation_and_ground_state": ["The learned potential PET-MAD, first guess at the structure, which DFT may not use (13 atoms): 16 s on 4 vCPUs (AMD EPYC).", "r²SCAN single point, 4 runs (13 atoms): from 18 s (80 k-points, light settings) to 58 s (24 k-points, spin-polarised) on 4 vCPUs (AMD EPYC), summing to 2.1 min.", "r²SCAN single point, 7 runs (spin-polarised, light settings): from 27 s (13 atoms, 81 k-points) to 3.5 min (26 atoms, 48 k-points) on 16 vCPUs (AMD EPYC), summing to 14 min.", "r²SCAN relaxation, 10 runs: from 30 s (13 atoms, 81 k-points, spin-polarised, 2 steps) to 8.6 min (13 atoms, 160 k-points, spin-polarised, 7 steps) on 16 vCPUs, summing to 37 min.", "r²SCAN single point with band energies (13 atoms, 160 k-points, bands at 96 k-points, spin-polarised): 2.1 min on 16 vCPUs (AMD EPYC).", "Together these used 14 vCPU-hours."]}}